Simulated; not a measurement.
{"formula": "Sc7BCl12", "space_group": "R3", "property": "phonon spectrum", "method": {"name": "harmonic phonons by finite displacements in r²SCAN", "program": "The DFT code for the forces and phonopy 4.13 for the interpolation, with our own scripts for the force constants and sums", "known_error": "In our tests of r²SCAN on magnetic insulators, mostly with a U, the highest optical frequency at Γ, without any longitudinal shift, was typically 1% from the measured one and at worst 35% (17 crystals), and the entropy, which lacks the spins' part, up to 22% too low (4)."}, "notes": ["The force constants are from frozen waves at 4 distinct wavevectors, on a superlattice that is at least 16 Å across.", "The sums over the modes are given whether or not the crystal survives to each temperature, and leave out anharmonicity, thermal expansion and the spins' part.", "An instability between the calculated wavevectors could be missed, as could a weak one to a uniform strain.", "The Debye temperature is that of a Debye spectrum with the same mean frequency, and can lie far from the usual one, which rests on the sound waves.", "The dispersion's lines are in the reciprocal axes of the conventional cell, and run from Γ up to the wave that doubles the primitive cell. A point with * is interpolated, which is least sure for the lowest branches, and can make a real mode imaginary. Without the LO–TO splitting, its longitudinal modes may be too low at ζ = 0, and any interpolated point is less sure.", "Wavevectors q are in the reciprocal axes of the conventional cell. After ≡ comes the shortest equivalent one.", "The remaining notes are on the crystal's structure and ground state.", "r²SCAN can choose the wrong magnetic order, or give one to a crystal that really has none."], "caution": "Some of these results are doubtful; see the notes after them.", "structure": {"cell": {"a": 13.091, "c": 8.915}, "sites": [["Sc", "3a", 0, 0, 0], ["Sc", "9b", 0.0445, 0.164, 0.3705], ["Sc", "9b", 0.1608, 0.1173, 0.6695], ["B", "3a", 0, 0, 0.5155], ["Cl", "9b", 0.0243, 0.5869, 0.1785], ["Cl", "9b", 0.0512, 0.1839, 0.8521], ["Cl", "9b", 0.1063, 0.3575, 0.1896], ["Cl", "9b", 0.1734, 0.1251, 0.1809]], "relaxed_in": "r²SCAN", "starting_structure": "a measured one from the Crystallography Open Database"}, "values": {"has_imaginary_modes": false, "highest_frequency_cm-1": 522, "optical_frequencies_at_gamma_cm-1": [90, 98, 98, 110, 110, 110, 113, 115, 115, 118, 122, 122, 137, 137, 137, 149, 149, 149, 176, 181, 181, 188, 190, 190, 197, 200, 200, 206, 206, 210, 221, 222, 222, 231, 233, 233, 238, 240, 240, 243, 248, 248, 252, 252, 273, 277, 277, 285, 292, 302, 302, 309, 317, 317, 505, 505, 521], "frequencies_at_zone_boundary_cm-1": {"q = (1/2, 0, 1/2)": [55, 60, 64, 68, 84, 87, 102, 104, 104, 107, 115, 121, 122, 126, 135, 137, 142, 145, 146, 151, 155, 174, 181, 183, 185, 188, 190, 191, 195, 202, 204, 206, 211, 214, 216, 222, 227, 229, 232, 239, 240, 241, 247, 249, 257, 258, 264, 269, 275, 278, 283, 285, 291, 297, 306, 328, 333, 501, 505, 522], "q = (0, 1/2, 1) ≡ (1/2, 1/2, 0)": [55, 63, 66, 81, 88, 95, 97, 103, 111, 113, 115, 122, 124, 128, 132, 133, 145, 148, 151, 154, 154, 168, 172, 180, 182, 189, 191, 194, 197, 198, 202, 204, 212, 217, 220, 222, 227, 230, 232, 233, 234, 239, 245, 248, 249, 251, 255, 272, 276, 279, 289, 297, 302, 308, 316, 320, 326, 500, 504, 521], "q = (0, 0, 3/2) ≡ (0, 1, 1/2)": [59, 61, 61, 90, 93, 93, 103, 110, 110, 118, 118, 119, 124, 132, 133, 133, 144, 148, 148, 156, 156, 172, 172, 180, 182, 182, 182, 193, 193, 194, 205, 205, 212, 212, 212, 225, 226, 226, 234, 234, 234, 238, 247, 247, 257, 257, 261, 265, 276, 276, 277, 288, 289, 289, 319, 342, 342, 500, 500, 522]}, "dispersion_cm-1": {"(ζ, 0, 0)": {"ζ = 0": [0, 0, 0, 90, 98, 98, 110, 110, 110, 113, 115, 115, 118, 122, 122, 137, 137, 137, 149, 149, 149, 176, 181, 181, 188, 190, 190, 197, 200, 200, 206, 206, 210, 221, 222, 222, 231, 233, 233, 238, 240, 240, 243, 248, 248, 252, 252, 273, 277, 277, 285, 292, 302, 302, 309, 317, 317, 505, 505, 521], "ζ = 3/4*": [57, 61, 72, 76, 89, 92, 102, 104, 108, 115, 116, 120, 123, 129, 131, 134, 146, 147, 151, 152, 154, 169, 174, 178, 183, 186, 189, 196, 197, 198, 203, 207, 213, 216, 218, 222, 225, 229, 231, 234, 237, 238, 245, 248, 249, 251, 253, 273, 278, 280, 288, 298, 302, 307, 313, 322, 325, 501, 503, 521], "ζ = 3/2": [55, 63, 66, 81, 88, 95, 97, 103, 111, 113, 115, 122, 124, 128, 132, 133, 145, 148, 151, 154, 154, 168, 172, 180, 182, 189, 191, 194, 197, 198, 202, 204, 212, 217, 220, 222, 227, 230, 232, 233, 234, 239, 245, 248, 249, 251, 255, 272, 276, 279, 289, 297, 302, 308, 316, 320, 326, 500, 504, 521]}, "(ζ, ζ, 0)": {"ζ = 0": [0, 0, 0, 90, 98, 98, 110, 110, 110, 113, 115, 115, 118, 122, 122, 137, 137, 137, 149, 149, 149, 176, 181, 181, 188, 190, 190, 197, 200, 200, 206, 206, 210, 221, 222, 222, 231, 233, 233, 238, 240, 240, 243, 248, 248, 252, 252, 273, 277, 277, 285, 292, 302, 302, 309, 317, 317, 505, 505, 521], "ζ = 1/3*": [44, 49, 70, 76, 94, 95, 98, 106, 110, 113, 115, 118, 123, 127, 130, 135, 143, 147, 150, 152, 154, 170, 173, 182, 183, 189, 192, 194, 198, 199, 202, 207, 213, 217, 218, 222, 226, 230, 231, 236, 238, 239, 244, 248, 250, 251, 254, 272, 277, 278, 288, 298, 302, 306, 312, 319, 324, 501, 504, 521], "ζ = 1/2": [55, 63, 66, 81, 88, 95, 97, 103, 111, 113, 115, 122, 124, 128, 132, 133, 145, 148, 151, 154, 154, 168, 172, 180, 182, 189, 191, 194, 197, 198, 202, 204, 212, 217, 220, 222, 227, 230, 232, 233, 234, 239, 245, 248, 249, 251, 255, 272, 276, 279, 289, 297, 302, 308, 316, 320, 326, 500, 504, 521]}, "(0, 0, ζ)": {"ζ = 0": [0, 0, 0, 90, 98, 98, 110, 110, 110, 113, 115, 115, 118, 122, 122, 137, 137, 137, 149, 149, 149, 176, 181, 181, 188, 190, 190, 197, 200, 200, 206, 206, 210, 221, 222, 222, 231, 233, 233, 238, 240, 240, 243, 248, 248, 252, 252, 273, 277, 277, 285, 292, 302, 302, 309, 317, 317, 505, 505, 521], "ζ = 3/4*": [69, 71, 71, 75, 75, 76, 103, 106, 108, 113, 113, 117, 129, 130, 131, 133, 142, 145, 149, 151, 152, 176, 178, 180, 186, 188, 188, 193, 194, 201, 206, 206, 208, 215, 217, 223, 226, 228, 228, 238, 239, 239, 249, 249, 252, 255, 255, 272, 278, 280, 290, 296, 299, 300, 310, 324, 325, 503, 503, 521], "ζ = 3/2": [59, 61, 61, 90, 93, 93, 103, 110, 110, 118, 118, 119, 124, 132, 133, 133, 144, 148, 148, 156, 156, 172, 172, 180, 182, 182, 182, 193, 193, 194, 205, 205, 212, 212, 212, 225, 226, 226, 234, 234, 234, 238, 247, 247, 257, 257, 261, 265, 276, 276, 277, 288, 289, 289, 319, 342, 342, 500, 500, 522]}}, "density_of_states": {"bin_width_cm-1": 40, "percent_of_modes": [1, 6, 13, 16, 14, 20, 14, 8, 3, 0, 0, 0, 3, 2]}, "mean_frequency_cm-1": 208, "mean_frequency_by_element_cm-1": {"Sc": 216, "B": 481, "Cl": 180}, "debye_temperature_of_the_mean_frequency_K": 398, "widest_gap_cm-1": 158, "branch_groups": [{"branches": 21, "range_cm-1": [0, 158], "kinetic_energy_percent": {"Cl": 70, "Sc": 30}}, {"branches": 36, "range_cm-1": [168, 342], "kinetic_energy_percent": {"Cl": 59, "Sc": 40}}, {"branches": 2, "range_cm-1": [500, 505], "kinetic_energy_percent": {"B": 92}}, {"branches": 1, "range_cm-1": [521, 522], "kinetic_energy_percent": {"B": 91}}], "zero_point_energy_meV_per_atom": 38.6, "vibrational_free_energy_meV_per_atom": {"50 K": 38, "100 K": 36, "200 K": 20, "298 K": -5, "600 K": -124, "1000 K": -341}, "vibrational_entropy_J_per_K_mol_atoms": {"50 K": 2.2, "100 K": 8.4, "200 K": 20.4, "298 K": 29.0, "600 K": 45.6, "1000 K": 58.1}, "isochoric_heat_capacity_J_per_K_mol_atoms": {"50 K": 5.1, "100 K": 13.3, "200 K": 20.4, "298 K": 22.7, "600 K": 24.3, "1000 K": 24.7}, "isochoric_specific_heat_at_298_K_J_per_g_K": 0.604, "mean_on_site_force_constant_N_per_m": {"Sc": 142, "B": 153, "Cl": 77}, "rms_displacement_along_one_axis_at_298_K_Å": {"Sc": 0.094, "B": 0.091, "Cl": 0.112}, "rms_displacement_along_one_axis_at_0_K_Å": {"Sc": 0.047, "B": 0.061, "Cl": 0.057}, "rms_displacement_by_axis_at_298_K_Å": {"Sc": {"c": 0.093, "perpendicular to c": 0.094}, "B": {"c": 0.09, "perpendicular to c": 0.091}, "Cl": {"c": 0.111, "perpendicular to c": 0.112}}}, "ground_state": {"method": "r²SCAN", "program": "dft", "energy_above_hull_meV_per_atom": 0, "magnetic_order": "antiferromagnetic"}, "notes_on_the_results": {"notes": ["No Born charges could be had, so the LO–TO splitting is left out near Γ, and the top of each band of modes may be too low. So may the highest frequency, and any gap between the bands may be too wide or not be real.", "The zone's boundary is listed only where a wave doubles the cell. The softest mode there has 51% of its kinetic energy on Cl and 47% on Sc, and moves the atoms mostly perpendicular to c.", "The forces are those of its calculated antiferromagnetic order at 0 K.", "The remaining notes are on the crystal's structure and ground state.", "The crystal's relaxation began in space group R-3 with 20 atoms in the primitive cell, and didn't keep that symmetry.", "Without a U, the gap in r²SCAN of a compound with moments on an open d shell can be several times too narrow."]}, "run_times": {"this_property": ["r²SCAN single point, 181 runs (spin-polarised): from 2.1 min (40 atoms, 72 k-points) to 8.2 min (80 atoms, 36 k-points) on 16 vCPUs, summing to 14 h.", "PBEsol single point (40 atoms, 3×3×3 k-mesh, spin-polarised): 8 s on 16 vCPUs (AMD EPYC).", "PBEsol relaxation, 2 runs (40 atoms, spin-polarised): 32 s (108 k-points, 2 steps) and 55 s (54 k-points, 8 steps) on 16 vCPUs (AMD EPYC).", "PBEsol single point with band energies (40 atoms, 108 k-points, bands at 46 k-points, spin-polarised): 79 s on 16 vCPUs (AMD EPYC).", "phonopy, phonon spectrum and thermal properties from given force constants (20 atoms): 3 s on 4 vCPUs (AMD EPYC).", "phonopy, phonon density of states from given force constants (20 atoms): 2 s on 4 vCPUs (AMD EPYC).", "phonopy, phonon dispersion from given force constants (20 atoms): 2 s on 4 vCPUs (AMD EPYC).", "Together these used 219 vCPU-hours."]}}